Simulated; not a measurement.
{"formula": "CsGeBr3", "space_group": "R3m", "property": "relaxed structure and ground state", "method": {"name": "PBE", "program": "dft", "in_general": "The crystal is relaxed with density functional theory in a plane-wave PAW code, using PBE, a GGA functional, with spin. DFT starts from a learned potential's guess (PET-MAD or PET-OMat) where that lies near the starting structure, and from the starting structure too where the guess goes far. A few collinear magnetic orders are tried wherever a moment survives, and the relaxation keeps the starting symmetry unless such an order lowers it. All this is at 0 K, for perfectly ordered crystals, without zero-point energy, spin–orbit coupling, a Hubbard U or long-range dispersion forces."}, "values": {"volume_Å3_per_atom": 38.23, "density_g_per_cm3": 3.87, "formation_energy_eV_per_atom": -1.139, "band_gap_eV": 1.42, "least_direct_gap_eV": 1.42, "magnetic_order": "none"}, "structure": {"cell": {"a": 8.029, "c": 10.273}, "sites": [["Cs", "3a", 0, 0, 0], ["Ge", "3a", 0, 0, 0.4782], ["Br", "9b", 0.1589, 0.8411, 0.3503]], "relaxed_in": "PBE", "starting_structure": "a calculated one from the Materials Project", "before_relaxation": {"space_group": "R3m", "cell": {"a": 7.939, "c": 10.005}, "sites": [["Cs", "3a", 0, 0, 0], ["Ge", "3a", 0, 0, 0.4758], ["Br", "9b", 0.1589, 0.8411, 0.3452]]}}, "notes_on_the_results": {"notes": ["Relaxed CsGeBr₃: space group R3m, 5 atoms in the primitive cell, 38.23 Å³ per atom, 3.87 g/cm³", "Neighbours: Cs has 12 Br (6 at 4.02, 3 at 4.06 and 3 at 4.22 Å) [CsBr₁₂ cuboctahedron]. Ge has 6 Br (3 at 2.57 and 3 at 3.21 Å) [GeBr₃ trigonal pyramid]. Br has 2 Ge at 2.57 and 3.21 Å (170° apart) and 4 Cs (2 at 4.02, 1 at 4.06 and 1 at 4.22 Å).", "Formation energy: −1.139 eV per atom, from bcc Cs (space group Im-3m), Ge (space group Fd-3m) and solid Br₂ (space group Cmce).", "Magnetism: no moments survive from a start with parallel spins.", "Band gap (PBE): 1.42 eV, direct, at the zone-boundary point k = (0, 0, 1.5). Here k is in the reciprocal axes of the conventional cell."]}, "run_times": {"this_calculation": ["PBE single point (5 atoms, 54 k-points, spin-polarised): 6 s on 4 vCPUs (AMD EPYC).", "PBE relaxation, 2 runs (5 atoms): 7 s (54 k-points, 7 steps) and 11 s (256 k-points, 6 steps) on 4 vCPUs (AMD EPYC).", "PBE single point with band energies, 2 runs (5 atoms, 54 k-points): 4 s (bands at 3 k-points) and 5 s (bands at 50 k-points) on 4 vCPUs (AMD EPYC).", "Together these used 2.2 vCPU-minutes."]}}